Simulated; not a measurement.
{"formula": "La2MgPd3Sn4", "space_group": "P-4m2", "property": "electric field gradients and quadrupole couplings", "method": {"name": "r²SCAN", "program": "our DFT code", "known_error": "In our tests on 74 crystals, 83 quadrupole couplings of various elements lay typically 10% from the measured ones, and within 25% four times in five, though small ones can be far off."}, "notes": ["The gradients are for atoms at rest. Vzz is the tensor's principal value of largest size. A coupling is the size of eQVzz/h, for the isotope's tabulated quadrupole moment Q (Stone, IAEA, INDC(NDS)-0833, 2021). A site's number counts its element's sites in the structure's order.", "Spin–orbit coupling is left out, which can move the gradients at and beside Sn. In our tests it moved some heavy elements' by next to nothing, and Bi's in Bi₂Se₃ by over half."], "caution": "Some of these results are doubtful; see the notes after them.", "values": {"sites": {"La": {"Vzz_1e21_V_per_m2": 6.86, "asymmetry": 0.03, "Vzz_axis": "along c", "isotope": "139La", "quadrupole_coupling_size_MHz": 34.2, "highest_NQR_line_MHz": 7.32}, "Mg": {"Vzz_1e21_V_per_m2": -0.55, "asymmetry": 0.0, "isotope": "25Mg", "quadrupole_coupling_size_MHz": 2.64, "highest_NQR_line_MHz": 0.792}, "Pd1": {"Vzz_1e21_V_per_m2": -1.51, "asymmetry": 0.0, "isotope": "105Pd", "quadrupole_coupling_size_MHz": 24.0, "highest_NQR_line_MHz": 7.21}, "Pd2": {"Vzz_1e21_V_per_m2": -1.84, "asymmetry": 0.01, "isotope": "105Pd", "quadrupole_coupling_size_MHz": 29.3, "highest_NQR_line_MHz": 8.79}, "Sn1": {"Vzz_1e21_V_per_m2": -13.2, "asymmetry": 0.0}, "Sn2": {"Vzz_1e21_V_per_m2": -14.5, "asymmetry": 0.0}, "Sn3": {"Vzz_1e21_V_per_m2": -4.86, "asymmetry": 0.04}}}, "structure": {"cell": {"a": 4.513, "c": 11.479}, "sites": [["La", "2g", 0, 0.5, 0.254], ["Mg", "1a", 0, 0, 0], ["Pd", "1b", 0.5, 0.5, 0], ["Pd", "2g", 0, 0.5, 0.6281], ["Sn", "1c", 0.5, 0.5, 0.5], ["Sn", "1d", 0, 0, 0.5], ["Sn", "2g", 0, 0.5, 0.8573]], "relaxed_in": "r²SCAN", "starting_structure": "a calculated one from the Alexandria database"}, "ground_state": {"method": "r²SCAN", "program": "our DFT code", "energy_above_hull_meV_per_atom": 17, "magnetic_order": "none"}, "notes_on_the_results": {"notes": ["The gradient at Pd1 and Pd2 is what is left of large parts that cancel. In our repeats of gradients over 0.3 × 10²¹ V/m² that passed our other checks, our DFT code's and VASP's sizes differed by over a quarter at 3 of 36 sites of Pd and 12 of 55 of Pt.", "At Mg, Pd1, Pd2, Sn1, Sn2 and Sn3, a coarser mesh of k-points may change the gradient by up to a quarter, or by 0.04 × 10²¹ V/m² where it is small."]}, "run_times": {"this_property": ["Our DFT code, r²SCAN single point with electric field gradients (10 atoms, 1,620 k-points): 37 s on 16 vCPUs (AMD EPYC).", "Our DFT code, r²SCAN single point with electric field gradients (10 atoms, 784 k-points): 62 s on 4 vCPUs (AMD EPYC).", "Together these used 14 vCPU-minutes."]}}